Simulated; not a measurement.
{"formula": "BaYCuSe3", "space_group": "Cmcm", "property": "core-level shift in X-ray photoemission", "of": {"line": "Se 3d", "reference": "2H-NbSe₂, in space group 194"}, "method": {"name": "r²SCAN without spin–orbit coupling, with a core electron taken out of one atom in a supercell of 36 atoms, and the valence electrons relaxed (ΔSCF). Our own script subtracts the reference crystal's result", "program": "VASP 6.6.1, with our DFT code and pydefect 0.10.1 for a charged supercell's images", "known_error": "In our tests on 31 lines of mostly covalent crystals with a gap and no oxygen or halogen, it missed the measured shifts by 0.3 eV on average, usually too high, and by about 0.9 in diamond, AlN and ZnS, while in ionic oxides most shifts were about 1 eV too high."}, "notes": ["The hole leaves the supercell charged. The screening part includes a correction of +0.31 eV for its periodic images, with the electrons' permittivity of 6.2 to 7.0 that our DFT code gives in r²SCAN.", "Counted from the valence band's top, as the known error's measurements of such crystals are too, a shift tells as much of that top as of the atom's charge. Counted from the Fermi level, as most spectra are, the line would lie higher by up to that top's real distance from the conduction band. The top is r²SCAN's, whose error differs between kinds of state, so a small shift between two crystals with unlike tops may be the functional's.", "The sites of Se are numbered as the structure lists them, and a value without a site is the mean over its atoms.", "A positive shift is a higher binding energy than the reference's. The initial-state part is from the level's depth in the ground state, and the screening part is positive where the hole is screened less well than in the reference. Satellites, vibrations and surfaces are left out.", "The level's depth is from the crystal's own cell, and the screening part from two runs of the supercell with the same settings, with the hole and without. There the hole's atom is a species of its own, and the others may have softer PAW files.", "The reference was calculated at its measured structure.", "The remaining notes are on the crystal's structure and ground state.", "r²SCAN+rVV10 puts Cu's and Ag's filled d levels too high, so such a compound's gap is typically 0.6 to 1.1 eV too narrow, and can close."], "structure": {"cell": {"a": 4.148, "b": 13.908, "c": 10.591}, "sites": [["Ba", "4c", 0, 0.2538, 0.25], ["Y", "4a", 0, 0, 0], ["Cu", "4c", 0, 0.533, 0.25], ["Se", "4c", 0, 0.9321, 0.25], ["Se", "8f", 0, 0.3648, 0.5616]], "relaxed_in": "r²SCAN+rVV10", "starting_structure": "a calculated one from the Materials Project"}, "values": {"binding_energy_from_the_valence_band_top_eV": 53.55, "binding_energy_shift_eV": 0.45, "initial_state_part_eV": -0.35, "screening_part_eV": 0.8, "binding_energy_from_the_valence_band_top_by_site_eV": {"Se1": 53.79, "Se2": 53.44}, "binding_energy_shift_by_site_eV": {"Se1": 0.69, "Se2": 0.34}, "initial_state_part_by_site_eV": {"Se1": -0.11, "Se2": -0.47}, "screening_part_by_site_eV": {"Se1": 0.8, "Se2": 0.81}, "counted_from": "the valence band's top", "reference_counted_from": "the Fermi level"}, "ground_state": {"method": "r²SCAN+rVV10", "program": "our DFT code", "energy_above_hull_meV_per_atom": 0, "magnetic_order": "none"}, "run_times": {"this_property": ["Our DFT code, r²SCAN DFPT permittivity and Born charges with their ground state (12 atoms, 80 k-points, further k-points of its own for the field's response): 55 s on 16 vCPUs (AMD EPYC).", "pydefect, image-charge correction: 1 s on 4 vCPUs (AMD EPYC).", "Its runs, timed or not, include those on its reference."]}}